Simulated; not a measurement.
{"series": "Core levels after a step on α-cristobalite SiO₂(101) with 4.9 single silanols per nm²: first M(NMe₂)₃ binds at O–H and loses NMe₂ as HNMe₂; and in this step an H atom takes the grafted group's NMe₂, as HNMe₂", "what_changes": "the central atom M", "about": "These values are gathered from the members' own records, and the series may have further members that aren't given here. A pair of members is compared in the methods that have both. The methods disagree on it if two put it in opposite orders, each by more than any stated margin, and it's otherwise too close to tell if one is within that margin. Signs are counted likewise. A percentage is null where the mean size is within the margin. Agreement between methods doesn't show that they're right.", "quantities": [{"quantity": "N 1s binding energy from the clean face's vacuum level, in eV", "methods_and_checks": ["Plane-wave PAW DFT in VASP 6.6.1, as the difference of total energies with and without a core hole, corrected on a surface for the hole's periodic images. Each functional takes the same structure, which r²SCAN+rVV10 in our DFT code relaxed, mostly from a learned potential's proposal. Each element's binding energies are tied to one measured line, so the functionals' agreement on their size shows little, and it's their changes between members that test them. The runs have a frozen core, and on our test molecules r²SCAN's 2p shifts of Al, Si, P and S were on average 6 to 7% larger than all-electron PySCF's, by up to 0.6 eV, and some metals' were off by as large a share or more. A small shift whose initial- and final-state parts nearly cancel can be off by a larger one. A member with unlike atoms of an element gives the sort that its note names. Unless the quantity names an element, that atom can be of another element from one member to the next, as the one that binds comes first. Outside metals each face has its own zero, its vacuum level, so a change of binding energy between faces includes that of their potentials, and spectra wouldn't show it as it stands. Members can differ in their site and coverage, and their own records have the known errors."], "members": [{"member": "Ga", "note": "1s of N in C2H6GaN, bonded to 2 C and Ga; its sort is unchecked against measurements", "r²SCAN": 404.01, "HSE06": 404.05, "PBEsol": 404.22}, {"member": "Sb", "note": "1s of N in C2H6NSb, bonded to 2 C and Sb; its own record has a doubt; its sort is unchecked against measurements. Its energy was slow to settle, probably as electrons drifted into a level that the hole pulls down, so every functional's value may include some or all of that transfer.", "PBEsol": 403.89}]}, {"quantity": "C 1s binding energy from the clean face's vacuum level, in eV", "methods_and_checks": ["Plane-wave PAW DFT in VASP 6.6.1, as the difference of total energies with and without a core hole, corrected on a surface for the hole's periodic images. Each functional takes the same structure, which r²SCAN+rVV10 in our DFT code relaxed, mostly from a learned potential's proposal. Each element's binding energies are tied to one measured line, so the functionals' agreement on their size shows little, and it's their changes between members that test them. The runs have a frozen core, and on our test molecules r²SCAN's 2p shifts of Al, Si, P and S were on average 6 to 7% larger than all-electron PySCF's, by up to 0.6 eV, and some metals' were off by as large a share or more. A small shift whose initial- and final-state parts nearly cancel can be off by a larger one. A member with unlike atoms of an element gives the sort that its note names. Unless the quantity names an element, that atom can be of another element from one member to the next, as the one that binds comes first. Outside metals each face has its own zero, its vacuum level, so a change of binding energy between faces includes that of their potentials, and spectra wouldn't show it as it stands. Members can differ in their site and coverage, and their own records have the known errors."], "members": [{"member": "Ga", "note": "1s of C in C2H6GaN, bonded to 3 H and N; its sort is unchecked against measurements", "r²SCAN": 291.23, "HSE06": 291.24, "PBEsol": 291.21}, {"member": "Sb", "note": "1s of C in C2H6NSb, bonded to 3 H and N; its own record has a doubt; its sort is unchecked against measurements. Its energy was slow to settle, probably as electrons drifted into a level that the hole pulls down, so every functional's value may include some or all of that transfer.", "HSE06": 290.88, "PBEsol": 290.96}]}, {"quantity": "shift from the substrate's own line, of a surface atom that the species has changed, in eV", "methods_and_checks": ["Plane-wave PAW DFT in VASP 6.6.1, as the difference of total energies with and without a core hole, corrected on a surface for the hole's periodic images. Each functional takes the same structure, which r²SCAN+rVV10 in our DFT code relaxed, mostly from a learned potential's proposal. Each element's binding energies are tied to one measured line, so the functionals' agreement on their size shows little, and it's their changes between members that test them. The runs have a frozen core, and on our test molecules r²SCAN's 2p shifts of Al, Si, P and S were on average 6 to 7% larger than all-electron PySCF's, by up to 0.6 eV, and some metals' were off by as large a share or more. A small shift whose initial- and final-state parts nearly cancel can be off by a larger one. A member with unlike atoms of an element gives the sort that its note names. Unless the quantity names an element, that atom can be of another element from one member to the next, as the one that binds comes first. Outside metals each face has its own zero, its vacuum level, so a change of binding energy between faces includes that of their potentials, and spectra wouldn't show it as it stands. Members can differ in their site and coverage, and their own records have the known errors."], "members": [{"member": "Ga", "note": "1s of surface O bonded to Si, and to Ga of the species; its sort is unchecked against measurements", "r²SCAN": -1.48, "HSE06": -1.48, "PBEsol": -1.41}, {"member": "Sb", "note": "1s of surface O bonded to Si, and to Sb of the species; its own record has a doubt; its sort is unchecked against measurements. Its energy was slow to settle, probably as electrons drifted into a level that the hole pulls down, so every functional's value may include some or all of that transfer.", "HSE06": -1.23, "PBEsol": -1.07}]}]}